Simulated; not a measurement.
{"formula": "KNi3(CO3)4", "space_group": "R32", "property": "relaxed structure and formation energy", "method": {"name": "r²SCAN+U (U = 2.4 eV on Ni)", "program": "dft", "known_error": "On oxides and halides with a U in our tests, it missed measured formation enthalpies by 0.03 eV per atom and volumes by 1% on average. Its competing phases and elements may have used any of our builds. Put on one zero, their energies agreed within 0.13 meV per atom in nine of ten, but about one magnetic run in fifty ended in another state."}, "notes": ["A learned potential took the relaxation's first steps, and DFT finished it. No distortion of lower symmetry was looked for, except any that an order of spins or orbitals brings, so the crystal may be unstable against one.", "The hull is built from a list of measured and predicted phases of these elements, in the same method. Most of those were relaxed by a learned potential and then loosely by DFT, which in a few left the potential's cell as it was.", "The energies of the metals with a U, and of O₂, F₂ and Cl₂, each have a shift that is fitted to measured formation enthalpies.", "The states at the Fermi level are averaged over about 0.1 eV.", "A label such as C1 counts that element's sites, in the structure's order.", "The formation energy is relative to bcc K, Ni's fitted energy, graphite and O₂'s fitted energy.", "Our list of phases has no other structure of this formula, so none was compared.", "r²SCAN+U can choose the wrong magnetic order, or give one to a crystal that really has none."], "caution": "Some of these results are doubtful; see the notes after them.", "structure": {"cell": {"a": 9.472, "c": 7.97}, "sites": [["K", "3a", 0, 0, 0], ["Ni", "9d", 0.5456, 0, 0], ["C", "3b", 0, 0, 0.5], ["C", "9e", 0.4535, 0, 0.5], ["O", "9e", 0.5918, 0, 0.5], ["O", "9e", 0.8643, 0, 0.5], ["O", "18f", 0.0071, 0.2089, 0.2055]], "relaxed_in": "r²SCAN+U (U = 2.4 eV on Ni)", "before_relaxation": {"source": "a calculated one from the Alexandria database", "space_group": "R32", "cell": {"a": 9.58, "c": 8.141}, "sites": [["K", "3a", 0, 0, 0], ["Ni", "9d", 0.5458, 0, 0], ["C", "3b", 0, 0, 0.5], ["C", "9e", 0.4539, 0, 0.5], ["O", "9e", 0.5916, 0, 0.5], ["O", "9e", 0.8646, 0, 0.5], ["O", "18f", 0.007, 0.2093, 0.205]]}}, "values": {"formation_energy_eV_per_atom": -1.484, "energy_above_hull_meV_per_atom": 62, "band_gap_eV": 0.0, "states_at_fermi_level_per_eV_per_atom": 0.26, "unenhanced_sommerfeld_coefficient_mJ_per_K2_per_mol_of_atoms": 0.6, "density_g_per_cm3": 3.66, "volume_Å3_per_atom": 10.32, "magnetic_order": "ferromagnetic", "kind_of_order_is_decided_in_this_method": true, "net_moment_μB_per_formula_unit": 5.0, "dimensions_of_bonding": 3, "is_polar": false, "nearest_neighbours_Å": {"C–O": 1.26, "Ni–O": 1.98, "K–O": 2.54}, "neighbours": {"K": "6 O at 2.54 Å [KO₆ trigonal prism; 6 more O at 3.16 Å]", "Ni": "6 O (2 at 1.98, 2 at 2.10 and 2 at 2.11 Å) [NiO₆ octahedron, angles 76 to 98°]", "C1 and C2": "3 O at 1.26 to 1.31 Å", "O1 and O2": "1 C at 1.29 to 1.31 Å and 2 Ni at 2.10 to 2.11 Å", "O3": "1 C at 1.26 Å, 1 Ni at 1.98 Å (C–O–Ni 141°) and 1 K at 2.54 Å"}, "shortest_distances_of_other_pairs_Å": {"Ni–Ni": 3.32, "K–Ni": 3.84}, "lowest_mixture_of_other_formulas": [{"formula": "NiCO3", "space_group": "R-3c", "share_of_atoms": 0.75, "formation_energy_eV_per_atom": -1.506, "structure_is_from": "the Materials Project"}, {"formula": "K2C2O5", "space_group": "P2_1", "share_of_atoms": 0.225, "formation_energy_eV_per_atom": -1.85, "structure_is_from": "our own calculations"}, {"formula": "O2", "share_of_atoms": 0.025}], "energy_above_that_mixture_meV_per_atom": 62}, "notes_on_the_results": {"notes": ["Through its 6 O, Ni shares edges with 2 Ni, and corners with 6 C. Through its 3 O, C1 shares corners with 6 Ni. Through its 3 O, C2 shares corners with 4 Ni. That count leaves out K.", "Occupations of the d shells' natural orbitals, out of 1 for each spin, with U = 2.4 eV on Ni: Ni, majority 1.00 × 3, 0.99, 0.96 and minority 1.00 × 3, 0.14, 0.12.", "The electrons with a U may settle in several states, and this is the lowest that a search found in this cell.", "Its Fermi level lies about 0.3 eV below a gap of about 3.2 eV, with 1 hole between them for every 20 atoms. A functional without exact exchange, or a high symmetry, can spread out a carrier that the real crystal traps.", "The crystal comes out as a metal with its U, which suits insulators: a U favours moments, and an order of charges or orbitals that would open a gap can be missed."]}, "run_times": {"relaxation_and_ground_state": ["The learned potential PET-OMat, first guess at the structure, which DFT may not use (20 atoms): 11 s on 4 vCPUs (AMD EPYC).", "r²SCAN+U single point, 5 runs (20 atoms): from 13 s (3×3×3 k-mesh, spin-polarised, light settings) to 25 s (54 k-points, spin-polarised) on 4 vCPUs (Intel Xeon), summing to 1.7 min.", "r²SCAN+U single point, 13 runs (spin-polarised): from 9 s (20 atoms, 160 k-points, light settings) to 3.4 min (40 atoms, 256 k-points) on 16 vCPUs (Intel Xeon), summing to 12 min.", "r²SCAN+U search for the lowest filling of the orbitals, 2 runs (20 atoms, 3×3×3 k-mesh, spin-polarised, light settings): 33 s to 1.7 min each on 4 vCPUs (Intel Xeon).", "r²SCAN+U relaxation, 3 runs (spin-polarised): from 21 s (20 atoms, 176 k-points, 6 steps) to 3.1 min (40 atoms, 108 k-points, 6 steps) on 16 vCPUs, summing to 4.8 min.", "r²SCAN+U single point with band energies, 2 runs (20 atoms, 8×8×8 k-mesh, spin-polarised): 32 s (bands at 32 k-points) and 55 s (bands at 164 k-points) on 16 vCPUs (Intel Xeon).", "Together these used 5.1 vCPU-hours."]}}